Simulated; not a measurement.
{"formula": "Tl3Pm2YSe6", "space_group": "C2/m", "property": "effective masses", "method": {"name": "r²SCAN+rVV10 without spin–orbit coupling or phonons, as the bare bands' conductivity masses, averaged over each edge's carriers at 300 K", "program": "Our DFT code and BoltzTraP2 26.3.1", "known_error": "We have no test with 4f electrons in the core, and in our tests against HSE06 with spin–orbit coupling, r²SCAN's mean masses were 8% off for the electrons of 12 semiconductors and 13% off for the holes of nine, which were mostly too light."}, "notes": ["A carrier's mass is the harmonic mean over directions.", "The distance to the next band is the least at one k-point, among the states within 0.1 eV of the edge.", "Spin–orbit coupling on its heavy atoms can change the masses markedly.", "Real 4f levels, which are left out, can lie within the gap, and then take the place of a band edge.", "Coordinates of k are in the reciprocal axes of the conventional cell.", "The remaining notes are on the crystal's structure and ground state.", "Pm is calculated as trivalent, with its 4f electrons held in the core, so their moment and levels are left out. Its PAW file is pslibrary's, regenerated with an added f projector that was set by agreement with VASP.", "The gap in r²SCAN+rVV10 is typically 20 to 30% too narrow, by our tests.", "The ground state's values with spin–orbit coupling are our DFT code's without it, plus the changes that VASP finds in r²SCAN, since our DFT code can't add it with our PAW files that hold 4f electrons in the core."], "structure": {"cell": {"a": 7.295, "b": 12.632, "c": 8.054, "beta": 107.57}, "sites": [["Tl", "2a", 0, 0, 0], ["Tl", "4g", 0, 0.3318, 0], ["Pm", "4h", 0, 0.1665, 0.5], ["Y", "2d", 0, 0.5, 0.5], ["Se", "4i", 0.2434, 0, 0.7114], ["Se", "8j", 0.2332, 0.3365, 0.7094]], "relaxed_in": "r²SCAN+rVV10", "starting_structure": "a calculated one from the Alexandria database"}, "values": {"electron_mass_mₑ": 0.76, "electron_masses_by_direction_mₑ": {"along a": 0.51, "along b": 0.56, "normal to the ab plane": 5.8}, "electron_density_of_states_mass_mₑ": 2.7, "effective_density_of_conduction_states_at_300_K_per_cm3": 1.1e+20, "conduction_bottom_at": "zone-boundary point k = (0.5, 0.5, −0.5)", "distance_to_the_next_conduction_band_eV": 0.14, "hole_mass_mₑ": 0.28, "hole_masses_by_direction_mₑ": {"normal to the ab plane": 0.18, "along a": 0.41, "along b": 0.41}, "hole_density_of_states_mass_mₑ": 0.3, "effective_density_of_valence_states_at_300_K_per_cm3": 4.1e+18, "valence_top_at": "zone-boundary point k = (0, 0, 0.5)", "distance_to_the_next_valence_band_eV": 1.03}, "ground_state": {"method": "r²SCAN+rVV10", "program": "our DFT code", "energy_above_hull_meV_per_atom": 2, "magnetic_order_without_4f_moments": "none"}, "run_times": {"this_property": ["Our DFT code, r²SCAN+rVV10 single point with band energies, 6 runs (12 atoms, 24 k-points): from 21 s (bands at 55 k-points) to 51 s (bands at 280 k-points) on 16 vCPUs, summing to 3.5 min.", "BoltzTraP2, band interpolation and Boltzmann transport (12 atoms, 4 bands, 712 irreducible k-points): 26 s on 4 vCPUs (Intel Xeon).", "Together these used 57 vCPU-minutes."]}}